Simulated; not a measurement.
{"material": "Pt(001) on BaO-ended BaSnO₃(001) (cubic perovskite structure)", "family": "metal films on oxides and halides", "design": {"metal": "Pt(001)", "substrate": "BaSnO3(001):BaO"}, "interface": "Pt(001) on BaO-ended BaSnO₃(001) (cubic perovskite structure)", "metal_structure": "fcc", "model": "A clean film on a clean face, at 0 K. It is strained to a common cell with at least six of its atoms to a layer, and never to a smaller one or a multiple of that, even where the two lattices match, so it usually meets the face at many different sites. The work of adhesion is the work to part them, or twice the metal's surface energy if that is less. The contact angle follows from it by the Young–Dupré equation.", "method": "r²SCAN+rVV10 with PAW at 450 eV, in the DFT code. The learned potential PET-MAD searched for the face's reconstruction and the film's placing, and DFT relaxed the lowest that it found, with the ceramic's lower half held and the film's outer layers rigid. There is no dipole correction. Each material's crystal and surface energy, and an insulator's band edges, were calculated once beforehand, and aren't among this design's timed runs.", "check_against_measurements": {"summary": "The work of adhesion was compared with published wetting, mostly read at second hand (Harding 1970, Ogino 1973, Li 1992, Gladkikh 2015, and others). Nearly all is of liquid drops, whose works were divided by 0.78, the median ratio of the liquids' measured tensions to the calculated surface energies. On 46 pairs, changes were 0.73 J/m² off, against 0.84 for predicting none, but changes of substrate alone were no better than predicting none, and Fe, Co and Ni on silica came out about 1 J/m² too low. So the least change is supported only for a change of metal. A single contact angle, fitted to all pairs, does better, at 0.60. Pairs that reacted in the laboratory were left out, though some are allowed here, such as Ti on MgO. The angle was not scored, and the height and the barrier are unchecked. Three pairs that were found later, on Y₂O₃ and BaTiO₃, were missed by 0.4 to 0.6 J/m², and leave those figures nearly as they are. Only 16 of the listed crystals were compared, so the rest are unchecked, as are films of Sb, Bi and compounds.", "properties": {"work of adhesion": {"bar": "missed, with an error in a change of 0.73 J/m² where at most 0.45 was allowed, and 73% of signs right where 80% were needed", "least_change_taken_as_resolved": "0.8 J/m²"}}, "failed": {"a work of adhesion's change between two substrates": "an error in a change of 0.68 J/m², against a bar of 0.45 and 0.60 for predicting no change"}}, "warnings": ["A barrier below about 1 eV may be no barrier at all, since r²SCAN's Fermi level stops near its own conduction edge, which lies up to 0.8 eV below HSE06's."], "work_of_adhesion_J_per_m2": 1.05, "work_to_part_J_per_m2": 1.05, "work_to_part_before_sides_relax_J_per_m2": 1.58, "work_to_part_by_PET_MAD_J_per_m2": 0.63, "given_back_as_sides_relax_J_per_m2": {"film": 0.4, "ceramic": 0.13}, "contact_angle_degrees": 125, "metal_surface_energy_J_per_m2": 2.5, "ceramic_surface_energy_mean_of_both_faces_J_per_m2": 1.4, "first_layer_above_highest_ceramic_atom_angstrom": 2.54, "first_layer_to_nearest_ceramic_atom": {"Pt–Ba": {"least_angstrom": 3.08, "mean_angstrom": 3.3, "film_atoms": 9, "film_atoms_near_the_least": 8, "near_means_within_angstrom": 0.35}, "Pt–O": {"least_angstrom": 2.09, "mean_angstrom": 3.16, "film_atoms": 9, "film_atoms_near_the_least": 2, "near_means_within_angstrom": 0.35}, "Pt–Sn": {"least_angstrom": 4.21, "mean_angstrom": 5.05, "film_atoms": 9, "film_atoms_near_the_least": 2, "near_means_within_angstrom": 0.35}}, "in_the_top_angstrom_of_a_cell_of_the_bare_face": "1 O and 1 Ba", "area_angstrom2": 67.8, "film_principal_strains": [-0.0109, -0.0109], "angle_as_laid_between_film_shortest_in_plane_bond_and_face_shortest_repeat_degrees": 0.0, "k_mesh": [3, 3, 1], "electron_barrier_with_HSE06_edges_eV": 0.53, "ceramic_HSE06_gap_on_its_mesh_eV": 2.64, "barrier_range_over_the_middle_atoms_eV": 0.47, "barrier_definition": "The bulk's HSE06 conduction edge, lined up on the electrostatic potential at the slab's middle atoms, less the slab's r²SCAN+rVV10 Fermi level. The range is the span of those atoms' line-ups. That span is between single sites of a thin, relaxed slab, and isn't the mean's error. In 173 test designs the innermost atoms alone moved the mean by at most about 0.25 eV.", "bulk_HSE06_and_r2SCAN_edges_seconds_on_16_CPUs": 5, "structure_relaxed_by_PET_MAD": {"cell_angstrom": [[8.237, 0.0, 0.0], [0.0, 8.237, 0.0], [0.0, 0.0, 25.965]], "elements": ["Ba", "Ba", "Ba", "Ba", "O", "O", "O", "O", "Sn", "Sn", "Sn", "Sn", "O", "O", "O", "O", "O", "O", "O", "O", "Ba", "Ba", "Ba", "Ba", "O", "O", "O", "O", "Sn", "Sn", "Sn", "Sn", "O", "O", "O", "O", "O", "O", "O", "O", "Pt", "Pt", "Pt", "Pt", "Pt", "Pt", "Pt", "Pt", "Pt", "Pt", "Pt", "Pt", "Pt", "Pt", "Pt", "Pt", "Pt", "Pt", "Pt", "Pt", "Pt", "Pt", "Pt", "Pt", "Pt", "Pt", "Pt", "Pt", "Pt", "Pt", "Pt", "Pt", "Pt", "Pt", "Pt", "Pt"], "positions_angstrom": [[-0.004, 0.064, 11.655], [-0.006, 4.051, 11.651], [4.116, 0.093, 11.58], [4.116, 4.038, 11.542], [2.134, 6.181, 11.914], [2.054, 2.065, 11.621], [6.099, 6.182, 11.915], [6.184, 2.067, 11.615], [2.063, 6.179, 9.608], [2.05, 2.059, 9.601], [6.174, 6.179, 9.606], [6.186, 2.059, 9.599], [0.0, 6.18, 9.79], [0.001, 2.059, 9.544], [4.118, 6.18, 9.677], [4.118, 2.059, 9.533], [2.052, -0.041, 9.646], [2.05, 4.161, 9.634], [6.188, -0.042, 9.645], [6.19, 4.162, 9.633], [0.0, 0.0, 7.528], [0.0, 4.118, 7.528], [4.118, 0.0, 7.528], [4.118, 4.118, 7.528], [2.059, 6.178, 7.528], [2.059, 2.059, 7.528], [6.177, 6.178, 7.528], [6.177, 2.059, 7.528], [2.059, 6.177, 5.517], [2.059, 2.059, 5.517], [6.178, 6.177, 5.517], [6.178, 2.059, 5.517], [0.0, 6.177, 5.5], [0.0, 2.059, 5.5], [4.118, 6.177, 5.5], [4.118, 2.059, 5.5], [2.06, 8.236, 5.5], [2.06, 4.118, 5.5], [6.178, 8.236, 5.5], [6.178, 4.118, 5.5], [10.929, 11.592, 14.48], [10.938, 8.807, 14.547], [10.844, 14.324, 13.894], [8.21, 11.574, 14.693], [8.21, 8.855, 14.706], [8.228, 14.334, 14.607], [13.729, 11.592, 14.486], [13.718, 8.811, 14.55], [13.863, 14.334, 13.893], [12.323, 13.049, 16.261], [12.324, 10.246, 16.478], [12.324, 7.429, 16.4], [9.648, 12.992, 16.497], [9.618, 10.223, 16.552], [9.634, 7.434, 16.511], [6.766, 12.995, 16.492], [6.796, 10.223, 16.554], [6.779, 7.43, 16.504], [10.951, 11.596, 18.502], [10.951, 8.851, 18.502], [10.951, 14.342, 18.502], [8.206, 11.596, 18.502], [8.206, 8.851, 18.502], [8.206, 14.342, 18.502], [13.697, 11.596, 18.502], [13.697, 8.851, 18.502], [13.697, 14.342, 18.502], [12.324, 12.969, 20.465], [12.324, 10.224, 20.465], [12.324, 7.478, 20.465], [9.579, 12.969, 20.465], [9.579, 10.224, 20.465], [9.579, 7.478, 20.465], [6.833, 12.969, 20.465], [6.833, 10.224, 20.465], [6.833, 7.478, 20.465]]}, "structure_relaxed_by_DFT": {"cell_angstrom": [[8.237, 0.0, 0.0], [0.0, 8.237, 0.0], [0.0, 0.0, 25.965]], "elements": ["Ba", "Ba", "Ba", "Ba", "O", "O", "O", "O", "Sn", "Sn", "Sn", "Sn", "O", "O", "O", "O", "O", "O", "O", "O", "Ba", "Ba", "Ba", "Ba", "O", "O", "O", "O", "Sn", "Sn", "Sn", "Sn", "O", "O", "O", "O", "O", "O", "O", "O", "Pt", "Pt", "Pt", "Pt", "Pt", "Pt", "Pt", "Pt", "Pt", "Pt", "Pt", "Pt", "Pt", "Pt", "Pt", "Pt", "Pt", "Pt", "Pt", "Pt", "Pt", "Pt", "Pt", "Pt", "Pt", "Pt", "Pt", "Pt", "Pt", "Pt", "Pt", "Pt", "Pt", "Pt", "Pt", "Pt"], "positions_angstrom": [[-0.001, 0.062, 11.619], [-0.001, 4.061, 11.598], [4.118, 0.089, 11.573], [4.117, 4.013, 11.496], [2.068, 6.233, 11.806], [2.073, 2.078, 11.591], [6.159, 6.232, 11.817], [6.162, 2.078, 11.59], [2.062, 6.183, 9.627], [2.052, 2.058, 9.584], [6.173, 6.183, 9.626], [6.183, 2.058, 9.585], [-0.002, 6.182, 9.715], [-0.001, 2.06, 9.54], [4.118, 6.181, 9.659], [4.118, 2.055, 9.506], [2.05, -0.029, 9.606], [2.048, 4.155, 9.598], [6.184, -0.03, 9.608], [6.187, 4.156, 9.599], [0.0, 0.0, 7.528], [0.0, 4.118, 7.528], [4.118, 0.0, 7.528], [4.118, 4.118, 7.528], [2.059, 6.178, 7.528], [2.059, 2.059, 7.528], [6.177, 6.178, 7.528], [6.177, 2.059, 7.528], [2.059, 6.177, 5.517], [2.059, 2.059, 5.517], [6.178, 6.177, 5.517], [6.178, 2.059, 5.517], [0.0, 6.177, 5.5], [0.0, 2.059, 5.5], [4.118, 6.177, 5.5], [4.118, 2.059, 5.5], [2.06, 8.236, 5.5], [2.06, 4.118, 5.5], [6.178, 8.236, 5.5], [6.178, 4.118, 5.5], [10.922, 11.446, 14.357], [10.976, 8.74, 14.54], [10.855, 14.198, 13.799], [8.23, 11.546, 14.621], [8.23, 8.816, 14.653], [8.227, 14.279, 14.569], [13.774, 11.443, 14.359], [13.72, 8.74, 14.541], [13.831, 14.195, 13.808], [12.349, 13.143, 15.862], [12.348, 10.279, 16.424], [12.348, 7.41, 16.436], [9.72, 12.967, 16.418], [9.635, 10.21, 16.498], [9.645, 7.403, 16.45], [6.741, 12.967, 16.42], [6.825, 10.21, 16.498], [6.816, 7.404, 16.452], [10.976, 11.59, 18.406], [10.976, 8.844, 18.406], [10.976, 14.336, 18.406], [8.23, 11.59, 18.406], [8.23, 8.844, 18.406], [8.23, 14.336, 18.406], [13.722, 11.59, 18.406], [13.722, 8.844, 18.406], [13.722, 14.336, 18.406], [12.349, 12.963, 20.369], [12.349, 10.217, 20.369], [12.349, 7.472, 20.369], [9.603, 12.963, 20.369], [9.603, 10.217, 20.369], [9.603, 7.472, 20.369], [6.858, 12.963, 20.369], [6.858, 10.217, 20.369], [6.858, 7.472, 20.369]]}, "run_times": ["search of a film's placings with PET-MAD (76 atoms): 81 s on 16 vCPUs (AMD EPYC).", "r²SCAN+rVV10 relaxation of a slab, 5 runs (36 to 76 atoms): 47 to 623 s each on 16 vCPUs (AMD EPYC, Intel Xeon).", "r²SCAN+rVV10 levels of a slab (76 atoms): 102 s on 16 vCPUs (Intel Xeon)."]}